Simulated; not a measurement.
{"formula": "Sc8Hf2Zr", "space_group": "C2/m", "property": "plasma frequency and Fermi velocity", "method": {"name": "r²SCAN", "program": "The DFT code and BoltzTraP2 26.3.1", "known_error": "In our tests on 28 metals, its plasma frequencies missed the measured ones by 13% in the median and were mostly too high, most of all in the magnets Fe and FeSn, at 1.7 and 2.6 times the measured."}, "notes": ["BoltzTraP2 interpolated the bands from 1700 irreducible k-points. The sums over the Fermi surface are at 300 K, without spin–orbit coupling. The plasma frequency is Drude's, unscreened. All electrons are taken to have one mean free path λ, which isn't calculated. Correlations that make electrons heavier are left out.", "These are the figures of the magnetic order that is given, and can change much with that order."], "caution": "The crystal's structure or ground state is in some doubt; see the notes after the results.", "values": {"plasma_frequency_eV": 1.69, "rms_fermi_velocity_1e5_m_per_s": 1.57, "resistivity_times_mean_free_path_1e-16_ohm_m2": 29.4, "lowest_plasma_frequency_eV": 1.44, "highest_plasma_frequency_eV": 1.84, "resistivity_times_mean_free_path_along_best_axis_1e-16_ohm_m2": 23.4, "resistivity_times_mean_free_path_along_worst_axis_1e-16_ohm_m2": 39.9}, "structure": {"cell": {"a": 16.607, "b": 4.616, "c": 7.168, "beta": 104.68}, "sites": [["Sc", "4i", 0.0863, 0, 0.4536], ["Sc", "4i", 0.1766, 0, 0.9041], ["Sc", "4i", 0.2759, 0, 0.3603], ["Sc", "4i", 0.3683, 0, 0.8278], ["Hf", "4i", 0.4573, 0, 0.275], ["Zr", "2a", 0, 0, 0]], "relaxed_in": "r²SCAN", "starting_structure": "a calculated one from the Alexandria database"}, "ground_state": {"method": "r²SCAN", "program": "dft", "energy_above_hull_meV_per_atom": 88, "magnetic_order": "antiferromagnetic"}, "notes_on_the_results": {"notes": ["The plasma frequency is 1.84 eV along b, 1.76 at 16° from c and 1.44 at 16° from the normal to the bc plane, with a root mean square of 1.69. On their own k-mesh, these sums have 1.07 states per eV and atom at the Fermi level.", "The resistivity times λ is 23.4 × 10⁻¹⁶ Ω m² along b, 29.3 at 14° from c and 39.9 at 14° from the normal to the bc plane, with a harmonic mean of 29.4.", "The remaining notes are on the crystal's structure and ground state.", "DFT often gives a metal weak moments that the real one lacks, so this one's may not be real."]}, "run_times": {"this_property": ["r²SCAN single point with band energies, 9 runs (11 atoms, 405 k-points, spin-polarised): from 2.1 min (bands at 238 k-points) to 3.6 min (bands at 320 k-points) on 16 vCPUs, summing to 25 min.", "BoltzTraP2, band interpolation and Boltzmann transport, 4 runs (11 atoms): from 6 s (22 bands, 95 irreducible k-points) to 19 s (24 bands, 1,700 irreducible k-points) on 4 vCPUs (AMD EPYC), summing to 40 s.", "Together these used 6.8 vCPU-hours."]}}